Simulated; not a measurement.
{"formula": "LaMgCoAl2", "space_group": "P4/mmm", "property": "Bader charges", "method": {"name": "r²SCAN, with Bader's analysis of the density", "program": "our DFT code", "known_error": "In our tests on over 100 crystals, our DFT code's and VASP's mean charges of an element differed by 0.01 e in the median, and by about 0.3 e at most, in perchlorates, where our DFT code's match a calculation with all the electrons."}, "notes": ["A Bader charge is not an oxidation state: in a salt it's usually smaller, and in an alloy it also counts how the atoms share the space.", "Our own script averages the atoms' charges, and gives any maximum of the density on a bond between two like atoms of a non-metal or metalloid to those atoms.", "Electrons between the atoms, as in an electride, count as an atom's unless the density has a maximum there.", "The remaining notes are on the crystal's structure and ground state.", "r²SCAN puts the magnetic metals Cr, Fe and Co too low in energy beside many of their compounds, so one that has been made can seem unstable, most of all where that element is among its competing phases."], "caution": "The crystal's structure or ground state is in some doubt; see the notes after the results.", "values": {"mean_charges_e": {"La": 1.05, "Mg": 1.4, "Co": -4.07, "Al": 0.81}, "mean_basin_volumes_Å3": {"La": 26.0, "Mg": 7.4, "Co": 36.3, "Al": 15.3}}, "structure": {"cell": {"a": 4.585, "c": 4.768}, "sites": [["La", "1a", 0, 0, 0], ["Mg", "1c", 0.5, 0.5, 0], ["Co", "1d", 0.5, 0.5, 0.5], ["Al", "2e", 0, 0.5, 0.5]], "relaxed_in": "r²SCAN", "starting_structure": "a calculated one from the Alexandria database"}, "ground_state": {"method": "r²SCAN", "program": "our DFT code", "energy_above_hull_meV_per_atom": 109, "magnetic_order": "antiferromagnetic"}, "notes_on_the_results": {"notes": ["The remaining notes are on the crystal's structure and ground state.", "Only some starts reach its moments, and DFT often gives such a metal moments that the real one lacks, so this one's may not be real."]}, "run_times": {"this_property": ["Our DFT code, r²SCAN single point with Bader charges, 2 runs (10 atoms, 432 k-points, spin-polarised): 15 to 21 s each on 16 vCPUs (AMD EPYC)."]}}